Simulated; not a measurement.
{"formula": "Ba2Co9O14", "space_group": "R-3", "property": "relaxed structure and formation energy", "method": {"name": "r²SCAN+U (U = 2.3 eV on Co)", "program": "dft", "known_error": "On oxides and halides with a U in our tests, it missed measured formation enthalpies by 0.03 eV per atom and volumes by 1% on average. Its competing phases and elements may have used one too. Put on one zero, their energies agreed within 0.13 meV per atom in nine of ten, but about one magnetic run in fifty ended in another state."}, "notes": ["A learned potential took the relaxation's first steps, and DFT finished it. No distortion of lower symmetry was looked for, except any that an order of spins or orbitals brings, so the crystal may be unstable against one.", "The hull is built from a list of measured and predicted phases of these elements, in the same method. Most of those were relaxed by a learned potential and then loosely by DFT, which in a few left the potential's cell as it was.", "The energies of the metals with a U, and of O₂, F₂ and Cl₂, each have a shift that is fitted to measured formation enthalpies.", "A label such as Co1 counts that element's sites, in the structure's order.", "The formation energy is relative to bcc Ba, Co's fitted energy and O₂'s fitted energy.", "In our tests on oxides, the gap in r²SCAN with a U missed measured ones by 0.5 eV on average, and was about as often too wide as too narrow.", "r²SCAN+U can choose the wrong magnetic order, or give one to a crystal that really has none.", "With a U, an order of the d orbitals can distort a crystal far more than it really does."], "caution": "Some of these results are doubtful; see the notes after them.", "values": {"formation_energy_eV_per_atom": -1.563, "energy_above_hull_meV_per_atom": 10, "band_gap_eV": 2.19, "gap_is_direct": false, "least_direct_gap_eV": 2.33, "density_g_per_cm3": 6.28, "volume_Å3_per_atom": 10.88, "magnetic_order": "ferromagnetic", "kind_of_order_is_decided_in_this_method": true, "net_moment_μB_per_formula_unit": 9.0, "dimensions_of_bonding": 3, "is_polar": false, "nearest_neighbours_Å": {"Co–O": 1.91, "Ba–O": 2.84}, "neighbours": {"Ba": "12 O at 2.84 to 3.26 Å [BaO₁₂ anticuboctahedron]", "Co1 and Co3": "6 O at 1.93 to 1.95 Å [CoO₆ octahedron, angles 82 to 98°]", "Co2": "6 O at 2.08 Å [CoO₆ octahedron, angles 85 to 95°]", "Co4": "4 O (1 at 1.92 and 3 at 1.94 Å) [CoO₄ tetrahedron]", "Co5": "6 O (2 at 1.91 and 4 at 1.92 Å) [CoO₆ octahedron, angles 83 to 97°]", "O1": "4 Co (3 at 1.91 and 1 at 1.92 Å)", "O2": "4 Co (2 at 1.92, 1 at 1.95 and 1 at 2.08 Å) and 1 Ba at 2.93 Å", "O3": "3 Co (1 at 1.93 and 2 at 1.94 Å) and 3 Ba (1 at 2.84, 1 at 2.88 and 1 at 3.26 Å)"}, "shortest_distances_of_other_pairs_Å": {"Co–Co": 2.52, "Ba–Co": 3.33}, "lowest_mixture_of_other_formulas": [{"formula": "Co3O4", "space_group": "Fd-3m", "share_of_atoms": 0.653, "formation_energy_eV_per_atom": -1.309, "structure_is_from": "the Materials Project"}, {"formula": "Ba6Co5O13", "space_group": "C2", "share_of_atoms": 0.32, "formation_energy_eV_per_atom": -2.142, "structure_is_from": "our own calculations"}, {"formula": "CoO", "space_group": "P6_3mc", "share_of_atoms": 0.027, "formation_energy_eV_per_atom": -1.233, "structure_is_from": "the Materials Project"}], "energy_above_that_mixture_meV_per_atom": 10}, "measured": ["Measured at an unlisted temperature, in space group R-3m: a = 5.696 Å and c = 28.924 Å (Ehora et al., HAL (Le Centre pour la Communication Scientifique Directe), 2007; COD 4001332). The relaxed volume is 0.4% larger. The relaxed crystal is less symmetric than the measured one: its atoms are displaced by up to 0.02 Å.", "The measured magnetic order is antiferromagnetic, by neutron diffraction, on a powder, at low temperature (quoted by Cheng et al., Physical Review B, 2012).", "The measured Néel temperature is about 40 K (quoted by Cheng et al., Physical Review B, 2012).", "A real order can be non-collinear, or repeat over a longer distance than any of the few arrangements that are calculated.", "Measured on Ba2Co9O14 (R-3m): volume 10.83 Å³/atom (296 K, diffraction).", "Measured on Ba2Co9O14 (R-3m): volume 10.84 Å³/atom (293 K, diffraction)."], "structure": {"cell": {"a": 5.701, "c": 28.985}, "sites": [["Ba", "6c", 0, 0, 0.3824], ["Co", "3a", 0, 0, 0], ["Co", "3b", 0, 0, 0.5], ["Co", "6c", 0, 0, 0.0871], ["Co", "6c", 0, 0, 0.2662], ["Co", "9d", 0.5, 0, 0.5], ["O", "6c", 0, 0, 0.1998], ["O", "18f", 0.0265, 0.5127, 0.796], ["O", "18f", 0.0362, 0.5143, 0.6226]], "relaxed_in": "r²SCAN+U (U = 2.3 eV on Co)", "before_relaxation": {"source": "a measured one from the Crystallography Open Database", "space_group": "R-3m", "cell": {"a": 5.696, "c": 28.924}, "sites": [["Ba", "6c", 0, 0, 0.3828], ["Co", "3a", 0, 0, 0], ["Co", "3b", 0, 0, 0.5], ["Co", "6c", 0, 0, 0.0867], ["Co", "6c", 0, 0, 0.2664], ["Co", "9d", 0.5, 0, 0.5], ["O", "6c", 0, 0, 0.1999], ["O", "18h", 0.1493, 0.8507, 0.9561], ["O", "18h", 0.1533, 0.8467, 0.1291]]}}, "notes_on_the_results": {"notes": ["The crystal's structure is within 0.1 Å of space group R-3m.", "The crystal's relaxation began in space group R-3m with 25 atoms in the primitive cell, and didn't keep that symmetry.", "The CoO in the mixture lies 4 meV per atom below its usual form, which is in space group Fm-3m (COD 1533087).", "No other structure of this formula was found to lie lower.", "Occupations of the d shells' natural orbitals, out of 1 for each spin, with U = 2.3 eV on Co: Co1, majority 1.00 × 3, 0.36 × 2 and minority 0.99 × 3, 0.26 × 2; Co2, majority 1.00 × 3, 0.98 × 2 and minority 0.99 × 2, 0.12 × 2, 0.05; Co3, majority 1.00, 0.99 × 2, 0.35 × 2 and minority 0.99 × 3, 0.29 × 2; Co4, majority 0.99 × 4, 0.98 and minority 0.99 × 2, 0.12 × 3. Other sites are left out.", "The electrons with a U may settle in several states, and this is the lowest that a search found in this cell. The orbitals with a U have less symmetry than the starting structure, and the atoms were free to follow.", "The band gap runs from the top of the valence bands at the zone-boundary point k = (0, 0, 1.5) in the minority spin to the bottom of the conduction bands at the zone-boundary point k = (0.5, 0, 0.5) in the other. The least direct gap within one spin lies at a point near k = (0, 0.48, 0.63). Here k is in the reciprocal axes of the conventional cell."]}, "run_times": {"relaxation_and_ground_state": ["The learned potential PET-OMat, first guess at the structure, which DFT may not use (25 atoms): 10 s on 4 vCPUs (Intel Xeon).", "r²SCAN+U single point, 3 runs (25 atoms, 32 k-points, spin-polarised): 67 s to 1.7 min each on 4 vCPUs (Intel Xeon), summing to 4.3 min.", "r²SCAN+U single point, 9 runs (25 atoms, spin-polarised): from 2.1 min (32 k-points) to 23 min (108 k-points, light settings) on 16 vCPUs (AMD EPYC), summing to 66 min.", "r²SCAN+U single point, 4 runs (25 atoms, 32 k-points, spin-polarised): 28 to 98 s each on one H100 GPU, summing to 4.7 min.", "r²SCAN+U search for the lowest filling of the orbitals, 3 runs (25 atoms, 16 k-points, spin-polarised, light settings): 11 to 56 min each on 4 vCPUs, summing to 84 min.", "r²SCAN+U search for the lowest filling of the orbitals (25 atoms, 16 k-points, spin-polarised, light settings): 18 s on 16 vCPUs (Intel Xeon).", "r²SCAN+U single point, 21 runs: from 10 s (25 atoms, 32 k-points, light settings) to 13 min (50 atoms, 16 k-points, spin-polarised, light settings) on 4 vCPUs, summing to 55 min.", "r²SCAN+U single point, 5 runs (spin-polarised): from 6 s (25 atoms, 25 k-points, light settings) to 2.5 min (25 atoms, 32 k-points) on 16 vCPUs, summing to 5.4 min.", "r²SCAN+U single point (25 atoms, 25 k-points, spin-polarised, light settings): 3 s on one H100 GPU.", "r²SCAN+U single point, with its SCF unconverged, 6 runs (25 atoms, 32 k-points, spin-polarised): 2.5 to 11 min each on 4 vCPUs, summing to 38 min.", "r²SCAN+U relaxation, 3 runs (25 atoms, 32 k-points, spin-polarised): from 34 s (7 steps) to 2.1 min (6 steps) on 4 vCPUs, summing to 3.4 min.", "r²SCAN+U relaxation, 2 runs (25 atoms, 196 k-points, spin-polarised): 24 s (2 steps) and 53 s (5 steps) on 16 vCPUs (AMD EPYC).", "r²SCAN+U relaxation (25 atoms, 196 k-points, spin-polarised, 8 steps): 13 min on 32 vCPUs (AMD EPYC).", "r²SCAN+U single point with band energies, 3 runs (25 atoms, 196 k-points, spin-polarised): from 19 s (bands at 19 k-points) to 60 s (bands at 65 k-points) on 16 vCPUs, summing to 2.0 min.", "Together these used 39 vCPU-hours and 4.8 min of an H100."]}}